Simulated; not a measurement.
{"formula": "Li3YbSb2", "space_group": "P-3m1", "property": "plasma frequency and Fermi velocity", "method": {"name": "r²SCAN", "program": "The DFT code and BoltzTraP2 26.3.1", "known_error": "In our tests on 28 metals, its plasma frequencies missed the measured ones by 13% in the median and were mostly too high, most of all in the magnets Fe and FeSn, at 1.7 and 2.6 times the measured."}, "notes": ["BoltzTraP2 interpolated the bands from 4389 irreducible k-points. The sums over the Fermi surface are at 300 K, without spin–orbit coupling, averaged over magnetic domains. The plasma frequency is Drude's, unscreened. All electrons are taken to have one mean free path λ, which isn't calculated. Correlations that make electrons heavier are left out.", "These are the figures of the magnetic order that is given, and can change much with that order.", "The remaining notes are on the crystal's structure and ground state.", "r²SCAN binds trivalent Yb too weakly, by about 0.6 eV for each Yb atom beyond its usual error, and divalent YbCl₂ by 0.4, in our tests against measurement. It also puts Yb's filled 4f levels too high, which narrows the gap of a compound of divalent Yb or closes it.", "r²SCAN can give a metal moments that are too large, or that the real one lacks, and can choose the wrong order."], "caution": "The crystal's structure or ground state is in some doubt; see the notes after the results.", "values": {"plasma_frequency_eV": 2.19, "rms_fermi_velocity_1e5_m_per_s": 2.12, "resistivity_times_mean_free_path_1e-16_ohm_m2": 31.6, "lowest_plasma_frequency_eV": 1.63, "highest_plasma_frequency_eV": 2.42, "resistivity_times_mean_free_path_along_best_axis_1e-16_ohm_m2": 28.9, "resistivity_times_mean_free_path_along_worst_axis_1e-16_ohm_m2": 38.9}, "structure": {"cell": {"a": 4.574, "c": 7.078}, "sites": [["Li", "1a", 0, 0, 0], ["Li", "2d", "1/3", "2/3", 0.1549], ["Yb", "1b", 0, 0, 0.5], ["Sb", "2d", "1/3", "2/3", 0.7473]], "relaxed_in": "r²SCAN", "starting_structure": "a calculated one from the Alexandria database"}, "ground_state": {"method": "r²SCAN", "program": "dft", "energy_above_hull_meV_per_atom": 0, "magnetic_order": "antiferromagnetic", "kind_of_order_is_decided_in_this_method": false}, "notes_on_the_results": {"notes": ["The plasma frequency is 2.42 eV in the ab plane and 1.63 along c, with a root mean square of 2.19. On their own k-mesh, these sums have 0.88 states per eV and atom at the Fermi level.", "The resistivity times λ is 28.9 × 10⁻¹⁶ Ω m² in the ab plane and 38.9 along c, with a harmonic mean of 31.6.", "The remaining notes are on the crystal's structure and ground state.", "The magnetic order is undecided, since the lowest states are too close to rank with confidence.", "Spin–orbit coupling takes the ground state's density of states at the Fermi level from 0.73 to 0.90 per eV per atom. So large a change may come from a sharp peak, and is then unreliable."]}, "run_times": {"this_property": ["r²SCAN single point with band energies, 16 runs (12 atoms, 486 k-points, spin-polarised): from 30 s (bands at 320 k-points) to 1.8 min (bands at 731 k-points) on 16 vCPUs, summing to 19 min.", "BoltzTraP2, band interpolation and Boltzmann transport, 4 runs (12 atoms, 12 bands): from 4 s (84 irreducible k-points) to 19 s (1,635 irreducible k-points) on 4 vCPUs (AMD EPYC), summing to 32 s.", "BoltzTraP2, band interpolation and Boltzmann transport (12 atoms, 12 bands, 4,389 irreducible k-points): 51 s on 32 vCPUs (AMD EPYC).", "Together these used 5.5 vCPU-hours."]}}